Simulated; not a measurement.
{"formula": "Pb5(PO4)3I", "space_group": "P6_3/m", "property": "refractive index and optical absorption", "method": {"name": "r²SCAN by independent particles, moved to HSE06's gap, without excitons, local fields, phonons or spin–orbit coupling", "program": "dft", "known_error": "In our tests on 54 crystals with direct gaps over 1.2 eV, it missed the refractive index measured below the gap by 3% on average, while Abbe numbers were about a quarter too high, and absorption near the edge was often only half the measured."}, "notes": ["If p, d or f levels of Pb and I form a band edge, spin–orbit coupling mixes them, which can brighten a weak or forbidden transition, though not one that parity forbids, and can shrink the spread between polarisations.", "The onsets share the error of HSE06's gap. In our tests on ten halides of Tl or Pb, HSE06 without spin–orbit coupling missed the measured gap by 0.3 eV on average, either way.", "In our tests on five halides of Tl or Pb, HSE06's gap with the coupling was 0.4 to 1.0 eV narrower than the measured one.", "The remaining notes are on the crystal's structure and ground state.", "The gap in r²SCAN is typically 20 to 30% too narrow, by our tests.", "With spin–orbit coupling a gap in r²SCAN is usually too narrow, so it needn't be nearer the real one than the gap without."], "caution": "Some of these results are doubtful; see the notes after them.", "values": {"refractive_index_at_long_wavelengths": 2.1, "electronic_permittivity": 4.4, "refractive_index_at_589_nm": 2.16, "refractive_index_at_589_nm_by_polarisation": {"across c": 2.16, "along c": 2.18}, "birefringence_at_long_wavelengths": 0.018, "birefringence_at_589_nm": 0.023, "abbe_number": 22, "onset_of_direct_absorption_at_1_per_μm_eV": 4.21, "onset_above_band_gap_eV": 1.04, "onset_of_direct_absorption_at_10_per_μm_eV": 4.62, "direct_absorption_at_589_nm_per_μm": 0, "efficiency_of_an_ideal_solar_cell_0.5_μm_thick_by_direct_absorption_percent": 0.1}, "structure": {"cell": {"a": 10.301, "c": 7.357}, "sites": [["Pb", "4f", "1/3", "2/3", 0.0069], ["Pb", "6h", 0.2766, 0.0157, 0.25], ["P", "6h", 0.4186, 0.3746, 0.25], ["O", "6h", 0.1236, 0.6345, 0.25], ["O", "6h", 0.5411, 0.1367, 0.25], ["O", "12i", 0.0967, 0.3692, 0.5801], ["I", "2b", 0, 0, 0]], "relaxed_in": "r²SCAN", "starting_structure": "a calculated one from the Materials Project"}, "ground_state": {"method": "r²SCAN", "program": "dft", "energy_above_hull_meV_per_atom": 19, "magnetic_order": "none"}, "notes_on_the_results": {"notes": ["Every transition is moved up by 0.51 eV, which makes the least direct gap 3.17 eV, as in HSE06. That is also its band gap.", "The transition across r²SCAN's least direct gap, at Γ, is forbidden or nearly so: its Kane energy 2|p|²/m is under 0.01 eV. The first transition at that point whose mean Kane energy is 1 eV or more lies 1.04 eV higher.", "Direct absorption that is under 1 per μm, but can still matter in a thick piece, begins at the least direct gap of 3.17 eV.", "Some polarisation reaches 1 per μm at 4.20 eV, and at 4.30 eV all of them do, a spread of 0.10 eV. By axis, it is first reached at 4.20 eV across c and 4.30 eV along c.", "Up to 10 eV, the mean ε₂, smoothed by 0.1 eV, has peaks of 6.4 at 5.9 eV and 5.6 at 7.3 eV.", "Sunlight (AM1.5G) offers 1.2 mA/cm² above the band gap of 3.17 eV, of which a film 500 nm thick on a mirror, with no reflection at its front, absorbs 0.0. With only the radiative loss of a perfect absorber with that gap, a film's efficiency would be 0.1%.", "Spin–orbit coupling, which is left out, narrows the least direct gap by 0.52 eV, and may move the onsets by as much. The Abbe number would be lower, with the edge so near to blue light. A solar cell's efficiency could be far from this one.", "The remaining notes are on the crystal's structure and ground state.", "The ground state's band edges weren't searched for again with spin–orbit coupling, so its gap with that may be too wide."]}, "run_times": {"this_property": ["HSE06 single point with band energies (42 atoms, 3×3×3 k-mesh, bands at 1 k-point): 43 s on 32 vCPUs (AMD EPYC).", "r²SCAN single point with independent-particle optics (42 atoms, 36 k-points, 312 bands, k·p interpolation between the k-points): 46 s on 16 vCPUs (AMD EPYC).", "r²SCAN single point with independent-particle optics (42 atoms, 36 k-points, 1 k-point for the optics, 69 empty bands): 24 s on 16 vCPUs (AMD EPYC).", "Together these used 42 vCPU-minutes."]}}